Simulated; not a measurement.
{"step": "C2H2* → CHC* + H*", "covered_by": "Si*, 20 in the cell, or 19.1 a nm²", "face": "δ-Ni₂Si(100)", "about": "Part of a network of reactions for the thermal atomic layer deposition of Ni2Si on itself. The slab was cut from the crystal at rev-vdW-DF2's lattice (a = 5.016, b = 3.715, c = 7.040 Å), and is 6.9 Å thick, with its lowest 44% of atoms held and Ni outermost. In rev-vdW-DF2 it had the lowest surface energy, by only 1 to 3%, of 57 endings of 9 low-index faces that aren't polar, each in its smallest cell, at chemical potentials midway between those of the film's equilibria with its two neighbouring solids. In rev-vdW-DF2's tests of this slab with Cl, CO and an adatom, a finer k-mesh than the energies' moved an energy of adsorption by up to 0.007 eV (0.5%), a wider cell (where the site was the same) by 0.009 eV (0.7%), and more held layers by 0.07 eV (5.0%), where the percentages are of those energies' mean size. The film is taken to be this form of the crystal, though it may grow in another, or be amorphous.", "method": "Plane-wave PAW DFT in our DFT code. rev-vdW-DF2 made the structures and vibrations, from starts that learned potentials proposed, and r²SCAN+rVV10, optB88-vdW and RPBE are single points on those structures. optB88-vdW is close kin to rev-vdW-DF2, so their agreement shows little. RPBE has no dispersion, so it binds large fragments too weakly, to the slab and to each other. A star marks what is adsorbed. Energies are electronic, with no zero-point energy unless they say so. PET-MAD ran with D3 dispersion. The slab is Ni48Si24, with its lowest 32 atoms held, in a cell of 1.05 nm² by 25 Å, with a dipole correction. Its k-mesh is 2×2 shifted for structures and 3×3 for energies, which are extrapolated from a Gaussian smearing of 0.2 eV. Each energy had a search for lower electronic states. rev-vdW-DF2's also tested for a magnet, and the other methods have spin only where it found one. In a bond or a structure the slab's atoms are marked (s) and the layer's (l), and z is from the slab's highest atom under the layer alone. Atoms count as bonded within 1.22 times the sum of their covalent radii plus 0.1 Å, and hollows of different stacking aren't told apart. Wavenumbers are with the slab held still, so by the reduced mass the stretch of a bond to one of its atoms is too low, by up to about half where that atom is much the lighter. The layer is held still too, so the stretch of a heavy atom's bond to one of its light atoms can be several times too low. The layer serves as the surface. Its atoms stay near their places in the lowest arrangement found in which all touch the slab, and none of the slab's moves by over about 1.8 Å. Each energy is taken against that layer alone. Whatever the equation names is added to the whole layer. Whether such a layer would form, or last at a process's temperature, isn't tested here. Each reactant and product is at its lowest found, in a cell of its own with the whole layer.", "the_layer_alone_in_rev-vdW-DF2": {"copies_by_their_bonds": {"Si to 1 Ni": 7, "Si to 2 Ni": 4, "Si to 3 Ni and 2 Si": 3, "Si to 2 Ni and 1 Si": 2, "Si to 3 Ni and 3 Si": 2, "Si to 3 Ni": 1, "Si to 3 Ni and 1 Si": 1}, "contacts_of_bonding_length_between_copies": {"Si–Si": 38}, "it_rebuilds_the_face": "It moves atoms of the slab by up to about 1.0 Å."}, "search": "The learned potential PET-MAD began 18 scans and 40 guesses with the bonds half made, and refined the lowest. DFT tried 3 of its lowest paths, and a lower one may exist. Moves between sites are taken to be faster than the step.", "known_errors": ["Against 15 barriers of small molecules on Ru, Rh, Ir and NiAl, derived from measurements (three are those of functionals that match molecular beams, one of them RPBE), the mean absolute error was 0.41 eV (46% of the mean size) in rev-vdW-DF2, 0.50 (55%) in r²SCAN+rVV10, 0.35 (39%) in optB88-vdW and 0.16 (18%) in RPBE. On average rev-vdW-DF2 put the 7 from the gas 0.56 eV (77%) too low, the 5 splittings on the surface 0.29 eV (31%) too low and the 3 recombinations 0.28 eV (22%) too high. In rev-vdW-DF2, 29 differences between them of over 0.2 eV (0.87 on average) were 58% off, and 86% had the right sign. So rev-vdW-DF2 missed our pass mark (0.2 eV and 25%, with differences under 50% off and 85% right in sign). RPBE met it. Trends between faces are barely tested. No measured case had a halogen, a precursor or a large ligand, or was on Mo or a silicide.", "That check is of clean faces. Among spectators only two values were checked, water's binding among O on Ru and CO's barrier to burning among O on Rh (with 0.44 of a layer, against the measured 0.5), and the mean absolute error was 0.18 eV (20% of the mean size) in rev-vdW-DF2, 0.33 (37%) in r²SCAN+rVV10, 0.18 (21%) in optB88-vdW and 0.27 (30%) in RPBE. These are too few for a pass.", "A lower arrangement may exist. A fragment that is no step's reactant has seldom had such a start.", "Of 161 random states and tops on covered faces, a search twice as long from another seed found one lower by over 0.1 eV for 29 (18%), by 1.12 eV at most, and only a higher one for 25. It found one for 1 of the 2 that had none.", "In 14 random cases with no spin in the narrower cells, VASP's r²SCAN+rVV10 gave the saddles' heights over their two ends within 0.008 eV of this program's on average (1.0% of their mean size), and 0.04 eV at worst."], "outcome": "On the lowest proposed path DFT couldn't converge this step's saddle, so the barrier is only an estimate, which may be too high or too low. The top is no stationary point: DFT relaxed it with its reacting coordinates held where PET-MAD's path was highest, and with springs on any other bond within the adsorbate that was about to part. ", "top_above_the_reactants_eV": {"clean": {"rev-vdW-DF2": 1.05, "r²SCAN+rVV10": 1.11, "optB88-vdW": 1.15, "RPBE": 1.15}}, "top_above_the_free_molecule_eV": {"clean": {"rev-vdW-DF2": -1.04, "r²SCAN+rVV10": -1.27, "optB88-vdW": -0.82, "RPBE": -0.28}}, "top_above_the_products_eV": {"clean": {"rev-vdW-DF2": 0.5, "r²SCAN+rVV10": 0.5, "optB88-vdW": 0.58, "RPBE": 0.65}}, "reaction_energy_eV": {"covered": {"r²SCAN+rVV10": -0.08, "optB88-vdW": -0.72, "RPBE": -0.19, "signs": "agree"}, "clean": {"rev-vdW-DF2": 0.55, "r²SCAN+rVV10": 0.6, "optB88-vdW": 0.57, "RPBE": 0.5}}, "in_rev-vdW-DF2": {"apart": {"C2H2*": "C to 1 Si (×2)", "CHC*": "C to 3 Si; C to 2 Si", "H*": "H to 1 Si"}, "at_the_top": {"bonds_to_the_slab_Å": {"C1–Si(l)": [1.91, 1.97], "C3–Si(l)": [1.89, 1.95], "H4–Si(l)": [1.63]}, "own_bonds_Å": {"C1–H2": 1.1, "C1–C3": 1.49}, "bader_charge_e": -2.81, "bader_charges_e": {"C1": -1.18, "H2": 0.05, "H4": -0.33}, "work_function_eV": {"the_layer_alone": 4.57, "with_it": 4.72}, "wavenumbers_cm-1": "923i 331 449 511 562 659 836 884 1001 1081 1284 2982", "structure_Å": "C1 0.00 0.00 2.82; H2 0.43 -0.10 3.82; C3 -1.44 0.36 2.73; H4 -2.01 -1.20 3.06; Si(l) 0.76 1.36 1.61; Si(l) 0.35 -1.36 1.52; Si(l) -1.86 0.47 0.89; Si(l) -1.95 2.04 3.58; Si(l) -2.39 -2.55 2.23"}}, "doubts": ["Some of these results are doubtful; see the notes after them."], "notes_on_the_results": {"doubts": ["C2H2* moves distant atoms of the slab or the layer by up to 1.39 Å, so its energy may include a change of the face itself.", "In rev-vdW-DF2 3 of 4 starts of C2H2* didn't stay as they were. The lowest of those moved an atom of the surface by 1.7 Å, 0.56 eV below the given state, which may be short-lived.", "CHC* moves an atom of the slab or the layer by 1.08 Å, so it doesn't simply lie on the face as that was cut.", "In rev-vdW-DF2 4 of 5 starts of CHC* didn't stay as they were. The lowest of those moved an atom of the surface by 1.9 Å, 0.62 eV below the given state, which may be short-lived.", "H* moves an atom of the slab or the layer by 1.14 Å, so it doesn't simply lie on the face as that was cut.", "In rev-vdW-DF2 2 of 4 starts of H* didn't stay as they were. The lowest of those moved an atom of the surface by 1.6 Å, 0.04 eV below the given state, which may be short-lived.", "The top moves an atom of the slab or the layer by 1.65 Å, so it doesn't simply lie on the face as that was cut."]}, "run_times": ["a search for a fragment's layers with the learned potential PET-MAD (97 atoms): 3,870 s on 16 vCPUs (AMD EPYC).", "anneals by molecular dynamics, and relaxations with a learned potential, and not DFT (92 atoms): 130 s on one shared H100.", "relaxations with a learned potential, and not DFT (92 atoms): 2 s on one shared H100.", "rev-vdW-DF2 relaxation of a slab in our DFT code, 5 runs (92 atoms): 79 to 126 s each on 16 vCPUs (AMD EPYC, Intel Xeon).", "rev-vdW-DF2 single point on a slab in our DFT code, with a search for lower electronic states, 4 runs (92 to 96 atoms): 36 to 928 s each on 16 vCPUs (AMD EPYC, Intel Xeon).", "a search for a fragment's poses with the learned potential PET-MAD (96 atoms): 279 s on 16 vCPUs (Intel Xeon).", "a search for a step's saddles with the learned potential PET-MAD (96 atoms): 2,741 s on 16 vCPUs (AMD EPYC).", "rev-vdW-DF2 search for a saddle and its ends in our DFT code, with the learned potential PET-MAD choosing the steps (96 atoms): 4,480 s on 16 vCPUs (Intel Xeon).", "r²SCAN+rVV10 single point on a slab in our DFT code, with a search for lower electronic states, 2 runs (92 to 96 atoms): 317 to 670 s each on 16 vCPUs (Intel Xeon).", "optB88-vdW single point on a slab in our DFT code, with a search for lower electronic states, 2 runs (92 to 96 atoms): 65 to 163 s each on 16 vCPUs (Intel Xeon).", "RPBE single point on a slab in our DFT code, with a search for lower electronic states, 2 runs (92 to 96 atoms): 60 to 65 s each on 16 vCPUs (AMD EPYC).", "rev-vdW-DF2 force constants of an adsorbate by finite differences in our DFT code (96 atoms): 489 s on 16 vCPUs (Intel Xeon)."]}